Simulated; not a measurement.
{"formula": "Ba2TiVS6", "space_group": "C2/m", "property": "orbital make-up of the electronic states", "method": {"name": "r²SCAN, with Löwdin's projections of the states", "program": "our DFT code", "known_error": "In our tests on 61 crystals, our DFT code and VASP agreed within 0.05 eV on a centre and 1 point on a share nine times in ten, but another choice of orbitals often changes a share by 10 to 60% of itself, and typically moves a centre by 0.1 eV, or by 0.3 for an early metal's d and 0.7 for a metal's p."}, "notes": ["Our DFT code projects the states on free atoms' orbitals, made orthogonal by Löwdin's method, and our own script averages over energy, so counts and shares are approximate.", "A shell's centre is the mean energy of the middle 80% of its filled states, over all its element's atoms, and its marks are the means around their 10% and 90% points. Its count includes its share of the bonds, so a formally empty shell has one too.", "Energies are from the valence-band top, and states are counted down to −17 eV. A shell may have gaps between its marks, so its centre is a mean and needn't be a level. Weight in a distant band can pull a mark far out, and the centre too.", "The shares of the highest filled and the lowest empty state are means over any states that are degenerate with them. Those within 0.3 eV can differ, since a flatter band nearby can outweigh that state.", "The rest of the states lies in shells that aren't named, such as most elements' outer s, or in no orbital, as between the atoms. Most metals' empty p shells aren't projected on, so their neighbours' counts and shares take in part of that weight.", "The empty d shell of Ba is projected on for the shares, and not for the counts.", "The d shell of Ba is wide enough to take in part of the neighbours' states, so its weight in the filled states can be too high.", "These states are calculated without spin–orbit coupling, which would split Ba 5p.", "The remaining notes are on the crystal's structure and ground state.", "r²SCAN can choose the wrong magnetic order, or give one to a crystal that really has none."], "caution": "The crystal's structure or ground state is in some doubt; see the notes after the results.", "values": {"filled_shells": {"Ba 5p": {"electrons_per_atom": 6.0, "centre_eV": -12.71, "lower_mark_eV": -13.5, "upper_mark_eV": -11.9}, "Ti 3d": {"electrons_per_atom": 2.7, "centre_eV": null, "lower_mark_eV": null, "upper_mark_eV": -1.3}, "V 3d": {"electrons_per_atom": 3.7, "centre_eV": -2.72, "lower_mark_eV": null, "upper_mark_eV": -0.3}, "S 3p": {"electrons_per_atom": 4.9, "centre_eV": -2.66, "lower_mark_eV": -4.4, "upper_mark_eV": -0.8}}, "shares_within_0.3_eV_of_the_valence_band_top_percent": {"V 3d": 52, "S 3p": 38, "Ti 3d": 5, "Ba 5d": 3, "the rest": 3}, "shares_within_0.3_eV_of_the_conduction_band_bottom_percent": {"V 3d": 59, "S 3p": 28, "Ti 3d": 7, "Ba 5d": 3, "the rest": 3}, "shares_of_the_highest_filled_state_percent": {"V 3d": 55, "S 3p": 33, "Ti 3d": 7, "Ba 5d": 2, "the rest": 3}, "shares_of_the_lowest_empty_state_percent": {"V 3d": 56, "S 3p": 33, "Ti 3d": 5, "Ba 5d": 2, "the rest": 4}, "other_spins_edge_below_the_valence_band_top_eV": 0.16, "other_spins_edge_above_the_conduction_band_bottom_eV": 0.13, "top_and_bottom_have_opposite_spins": false}, "structure": {"cell": {"a": 30.667, "b": 6.784, "c": 22.914, "beta": 130.36}, "sites": [["Ba", "4i", 0.047, 0, 0.7362], ["Ba", "4i", 0.0935, 0, 0.5254], ["Ba", "4i", 0.1541, 0, 0.2195], ["Ba", "4i", 0.2013, 0, 0.0203], ["Ba", "4i", 0.3002, 0, 0.4852], ["Ba", "4i", 0.3438, 0, 0.2877], ["Ba", "4i", 0.4016, 0, 0.9674], ["Ba", "4i", 0.449, 0, 0.76], ["Ti", "2a", 0, 0, 0], ["Ti", "2d", 0, 0.5, 0.5], ["Ti", "4i", 0.1184, 0, 0.3723], ["Ti", "4i", 0.2583, 0, 0.7502], ["Ti", "4i", 0.3729, 0, 0.1151], ["V", "4i", 0.0246, 0, 0.8989], ["V", "4i", 0.2057, 0, 0.8268], ["V", "4i", 0.2769, 0, 0.6377], ["V", "4i", 0.4802, 0, 0.608], ["S", "4i", 0.0437, 0, 0.2389], ["S", "4i", 0.0943, 0, 0.0384], ["S", "4i", 0.1533, 0, 0.7043], ["S", "4i", 0.2062, 0, 0.5081], ["S", "4i", 0.2896, 0, 0.9937], ["S", "4i", 0.3469, 0, 0.7861], ["S", "4i", 0.4088, 0, 0.47], ["S", "4i", 0.4574, 0, 0.2606], ["S", "8j", 0.025, 0.2452, 0.0943], ["S", "8j", 0.0296, 0.2554, 0.5972], ["S", "8j", 0.0805, 0.2529, 0.3947], ["S", "8j", 0.0828, 0.2454, 0.8969], ["S", "8j", 0.1669, 0.2494, 0.8436], ["S", "8j", 0.1714, 0.2479, 0.3554], ["S", "8j", 0.2238, 0.2419, 0.6548], ["S", "8j", 0.2263, 0.2695, 0.1563]], "relaxed_in": "r²SCAN", "starting_structure": "a calculated one from the Alexandria database"}, "ground_state": {"method": "r²SCAN", "program": "our DFT code", "energy_above_hull_meV_per_atom": 55, "magnetic_order": "ferromagnetic", "kind_of_order_is_decided_in_this_method": false}, "notes_on_the_results": {"notes": ["Part of Ti 3d lies far down, among the s bands, which pull its lower mark down to −7.9 eV, and can pull its centre too, which comes out at −3.15 eV, so neither is given as a value.", "Part of V 3d lies far down, among the s bands, which pull its lower mark down to −6.0 eV, so that isn't given as a value.", "The highest energy at which Ba 5p holds most of the states is −12.58 eV, with no empty range between that and the next filled states.", "The remaining notes are on the crystal's structure and ground state.", "The crystal's relaxation began in space group R-3m with 20 atoms in the primitive cell, and didn't keep that symmetry.", "Another structure of this formula, one from the Materials Project in space group P-3m1, lies 27 meV per atom below the crystal.", "The magnetic order is undecided, since the lowest states are too close to rank with confidence.", "Calculated moments can open a gap as narrow as this crystal's in one that is really a metal, as r²SCAN's do in TaSe₂, though a real gap may also be wider."]}, "run_times": {"this_property": ["Our DFT code, r²SCAN single point with density of states, 2 runs (80 atoms, 6×6×6 k-mesh, 9×9×9 k-mesh for the density of states, spin-polarised): 91 min to 2.3 h each on 32 vCPUs (Intel Xeon).", "Of these, the runs added for the analysis of the shells (methods run: r²SCAN) used 49 vCPU-hours.", "Of these, the runs added for the analysis of the band edges (methods run: r²SCAN) used 73 vCPU-hours.", "A calculation may also rest on runs that weren't added for it."]}}